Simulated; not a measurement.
{"formula": "Cu3VTe3S", "space_group": "R3m", "property": "point defect", "of": {"defect": "V vacancy"}, "method": {"name": "r²SCAN supercell at one k-point, searched from several starting structures in PBEsol, corrected for its size, and set against HSE06's band edges", "program": "VASP 6.6.1, with our DFT code for the band edges and the permittivity, and pydefect 0.10.1 for the correction"}, "notes": ["Charges from +3 to −5 were calculated, in a supercell of 48 atoms whose images lie 9.9 Å apart. There, at one mean-value k-point, away from Γ, VASP relaxed 61 defect structures with PBEsol, and then, with r²SCAN, the best at each charge that the defect held. A relaxation stops, often at its first step in the second functional, once it is predicted to gain under 4 meV more in the first or 8 meV in the second, and that gain is counted. One that runs out of steps may have up to 50 meV left. The size correction (after Kumagai and Oba) uses a static permittivity of 9.6 to 10.3 by axis.", "The remaining notes are on the crystal's structure and ground state.", "r²SCAN puts Cu's and Ag's filled d levels too high, so such a compound's gap is typically 0.6 to 1.1 eV too narrow, and can close."], "caution": "Some of these results are doubtful; see the notes after them.", "values": {"host_band_gap_eV": 1.05, "stable_charges": null, "transition_levels": [{"charges": "0/-1", "above_valence_band_eV": null, "below_conduction_band_eV": null}, {"charges": "-1/-2", "above_valence_band_eV": null, "below_conduction_band_eV": null}], "formation_energy_with_fermi_level_at_valence_band_top_eV": {"0": null, "-1": null, "-2": 3.32, "-3": 4.51, "-4": 6.04}, "formation_energy_with_fermi_level_in_mid_gap_eV": null, "growth_for_these_energies": {"favours_the_defect": "most", "chemical_potentials_from_elements_at_0_K_eV": {"V": -1.76}, "in_equilibrium_with": ["solid Cu₃VTe₄ from the Materials Project", "solid Cu₃VTeS₃ from our own calculations", "solid CuTe from our own calculations", "solid V₃S₄ from the Materials Project"]}, "opposite_growth": {"chemical_potentials_from_elements_at_0_K_eV": {"V": -1.75}, "in_equilibrium_with": ["solid Cu₃VTe₄ from the Materials Project", "solid Cu₃VTeS₃ from our own calculations", "solid V₃S₄ from the Materials Project", "solid Cu₇Te₄ from OQMD"], "adds_to_formation_energy_eV": 0.01}, "unpaired_electrons": {"0": null, "-1": 2, "-2": 1}}, "structure": {"cell": {"a": 8.055, "c": 10.308}, "sites": [["Cu", "9b", 0.1599, 0.8401, 0], ["V", "3a", 0, 0, 0.1677], ["Te", "9b", 0.1727, 0.8273, 0.2496], ["S", "3a", 0, 0, 0.9538]], "relaxed_in": "r²SCAN", "starting_structure": "a calculated one, made by putting other elements into a structure from the Materials Project or the Crystallography Open Database and relaxing it with the learned potential PET-OMat"}, "ground_state": {"method": "r²SCAN", "program": "our DFT code", "energy_above_hull_meV_per_atom": 3, "magnetic_order": "none"}, "notes_on_the_results": {"notes": ["Aligned by the mean electrostatic potential, HSE06's valence-band top lies 0.32 eV below r²SCAN's, and its conduction-band bottom 0.13 eV above r²SCAN's, whose gap is 0.60 eV with the supercell's settings. These values leave out spin–orbit coupling, which narrows the ground state's gap by 0.04 eV. Unless it is said below, a deep level stays put while those edges move, so its depth changes by that edge's shift.", "It isn't known whether the defect can turn positive. It isn't clear whether one of its orbitals shifts with a band edge from r²SCAN to HSE06, which leaves its level (−1/−2) unsettled.", "At a charge of −2, with one unpaired electron and 48% of the atoms' spin on one Te and two V, its nearest S (at first 2.20 Å away) moves about 0.65 Å outwards, and its 3 nearest Te (at first 2.55 Å away) move by up to 0.2 Å outwards and 0.7 Å inwards, and two Te have formed a bond of 3.01 Å. At a charge of −1, with two unpaired electrons, its nearest S (at first 2.20 Å away) moves about 0.7 Å outwards, and its 3 nearest Te (at first 2.55 Å away) move by up to 0.1 Å outwards and 0.8 Å inwards, and two Te have formed a bond of 2.92 Å. At a charge of 0, with one unpaired electron and 41% of the atoms' spin on one S and one Cu, its nearest S (at first 2.20 Å away) moves about 0.35 Å outwards, and its 3 nearest Te (at first 2.55 Å away) move about 0.25 Å inwards.", "These energies put the crystal 3 meV per atom above its competing phases of other formulas, which is within the functional's error, so it is taken as level with them, which narrows the chemical potentials' range or fixes them.", "At a charge of 0 the defect can capture an electron from the conduction-band bottom, which frees 0.64 eV. Its luminescence isn't settled, since its level (0/−1) turns on whether one of its orbitals moves with a band edge, which is in doubt, so these numbers are only for information. The atoms then move, by 10.0 amu^½ Å in mass-weighted distance, and give 0.03 eV to phonons, so the emission peaks at 0.61 eV. They relax too little within the cell for the phonons' energy to be told from noise, but by a classical estimate the band is 0.09 eV wide at half its height at 300 K. The two states' parabolas cross 3.7 eV up, which is the classical barrier to capture without light. Any error in HSE06's gap passes into these energies.", "At a charge of −3 or above, the vacancy's holes can bond the anions around it in many ways. So further starting structures brought those anions together, or moved one towards the empty site. The most promising new structures, if any, were also relaxed in r²SCAN, and count where it finds them clearly lower. A still lower one isn't ruled out. The spin isn't settled, since with three unpaired electrons the charge of 0 lies only about 0.07 eV higher than with one.", "This method gives each carrier all of its band edge's move from r²SCAN to HSE06, or none of it, though a carrier may really take a part. Carriers that several atoms near the defect share are given none, which may leave the calculated state too low at a charge of +3, +2, +1, 0, −1, −2 and −4. Carriers in a wide orbital are given all of it, which raises the calculated state by 1.0 eV at a charge of +3 and 0.6 eV at +2, and may be too much. So the energy at a charge of +3, +2, +1, 0 or −1 turns on that, and isn't settled. That leaves the list of stable charges, the formation energy in mid-gap and the levels (0/−1) and (−1/−2) unsettled.", "With the Fermi level at the conduction-band bottom, Cu on V's site and a distant vacancy of Cu together seem to cost less, so there this vacancy may turn into such a pair.", "These numbers aren't settled, and are only for information. The charges that came out stable are 0, −1 and −2. With the Fermi level at the valence-band top, the formation energy came out at 3.89 eV at a charge of +3, 3.04 eV at +2, 2.21 eV at +1, 2.17 eV at 0 and 2.57 eV at −1. Counted from the valence-band top, the runs put the level (0/−1) at 0.41 eV and the level (−1/−2) at 0.74 eV. In mid-gap the formation energy came out at 2.05 eV.", "With the Fermi level at the valence-band top, the formation energy is 7.76 eV at a charge of −5. By these runs that charge is never stable, and in a larger cell the defect may not keep it.", "The size correction reaches 2.8 eV, so the energy at a charge of −3 and −4 is less sure. Each charge's spin was chosen at a k-point that splits degenerate levels, and in PBEsol unless another came close there, so a higher one may be the true one."], "on_the_method": {"known_error": "This sort of defect wasn't checked systematically, but donors' levels deeper than 0.1 eV were 0.4 eV from measured ones on average, and anion vacancies' 0.6 eV; formation energies were 0.5 eV off for Schottky and Frenkel pairs, nearly all in halides, and a like calculation of neutral oxygen vacancies was 0.8 eV off."}}, "run_times": {"this_property": ["Our DFT code, HSE06 single point with band energies (8 atoms, 108 k-points, bands at 5 k-points): 1.9 min on 16 vCPUs (Intel Xeon).", "Our DFT code, HSE06 single point (8 atoms, 108 k-points): 52 s on 16 vCPUs (Intel Xeon).", "Our DFT code, r²SCAN single point with band energies (8 atoms, 108 k-points, bands at 4 k-points): 13 s on 4 vCPUs (Intel Xeon).", "Our DFT code, r²SCAN DFPT Γ-point phonons, permittivity and Born charges with their ground state (8 atoms, 112 k-points, 250-point k-mesh for the density and further k-points of its own for the field's response): 66 s on 16 vCPUs (AMD EPYC).", "pydefect, finite-size charge corrections, 75 runs: 2 to 4 s each on 4 vCPUs, summing to 3.1 min.", "Its runs, timed or not, include those on the perfect crystal, and any on an element, but not those behind its hull of competing phases."]}}